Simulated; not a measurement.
{"formula": "Y2Sc2CSb2", "space_group": "I4/mmm", "property": "plasma frequency and Fermi velocity", "method": {"name": "r²SCAN", "program": "The DFT code and BoltzTraP2 26.3.1", "known_error": "In our tests on 28 metals, its plasma frequencies missed the measured ones by 13% in the median and were mostly too high, most of all in the magnets Fe and FeSn, at 1.7 and 2.6 times the measured."}, "notes": ["BoltzTraP2 interpolated the bands from 161 irreducible k-points. The sums over the Fermi surface are at 300 K, without spin–orbit coupling. The plasma frequency is Drude's, unscreened. All electrons are taken to have one mean free path λ, which isn't calculated. Correlations that make electrons heavier are left out.", "These are the figures of the magnetic order that is given, and can change much with that order."], "caution": "The crystal's structure or ground state is in some doubt; see the notes after the results.", "values": {"plasma_frequency_eV": 2.82, "rms_fermi_velocity_1e5_m_per_s": 3.51, "resistivity_times_mean_free_path_1e-16_ohm_m2": 23.5, "lowest_plasma_frequency_eV": 2.64, "highest_plasma_frequency_eV": 2.9, "resistivity_times_mean_free_path_along_best_axis_1e-16_ohm_m2": 22.7, "resistivity_times_mean_free_path_along_worst_axis_1e-16_ohm_m2": 25.4, "spin_polarisation_of_current_percent": 19}, "structure": {"cell": {"a": 4.486, "c": 15.729}, "sites": [["Y", "4e", 0, 0, 0.161], ["Sc", "4c", 0, 0.5, 0], ["C", "2a", 0, 0, 0], ["Sb", "4e", 0, 0, 0.3622]], "relaxed_in": "r²SCAN", "starting_structure": "a calculated one from the Alexandria database"}, "ground_state": {"method": "r²SCAN", "program": "dft", "energy_above_hull_meV_per_atom": 0, "magnetic_order": "ferromagnetic"}, "notes_on_the_results": {"notes": ["The plasma frequency is 2.90 eV in the ab plane and 2.64 along c, with a root mean square of 2.82.", "The resistivity times λ is 22.7 × 10⁻¹⁶ Ω m² in the ab plane and 25.4 along c, with a harmonic mean of 23.5.", "The mean plasma frequency is 2.17 eV for the majority spin and 1.79 eV for the minority spin, which add in squares. In these sums the two spins have 0.27 and 0.29 states per eV and atom, with root-mean-square velocities of 3.89 and 3.11 × 10⁵ m/s. With one relaxation time, the current's spin polarisation is 19%, in favour of the majority spin.", "The remaining notes are on the crystal's structure and ground state.", "DFT often gives a metal weak moments that the real one lacks, so this one's may not be real."]}, "run_times": {"this_property": ["r²SCAN single point with band energies, 3 runs (7 atoms, 576 k-points, spin-polarised): from 12 s (bands at 60 k-points) to 25 s (bands at 320 k-points) on 16 vCPUs (AMD EPYC), summing to 51 s.", "BoltzTraP2, band interpolation and Boltzmann transport, 2 runs (7 atoms, 13 bands): 4 s (60 irreducible k-points) and 5 s (161 irreducible k-points) on 4 vCPUs (AMD EPYC).", "Together these used 14 vCPU-minutes."]}}